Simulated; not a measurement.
{"formula": "CrPd6Cu5", "space_group": "Cmmm", "property": "magnetic ground state among collinear orders", "method": {"name": "r²SCAN", "program": "dft", "known_error": "On metals of V to Ni other than oxides and halides in our tests, it told rightly whether a magnet has a net moment or is an antiferromagnet in 82 of 96, made strong magnets' net moments 14% too large on average, and gave moments to 13 of 22 that have no magnetic order. Its competing phases and elements may have used any of our builds. Put on one zero, their energies agreed within 0.13 meV per atom in nine of ten, but about one magnetic run in fifty ended in another state."}, "notes": ["The moments are spins alone, and a site's is that within a sphere whose radius is about 0.4 of its atom's shortest bond.", "Plain r²SCAN's moments in the antiferromagnetic metals that we tested were about right where the measured ones are large, but 1 to 2 μB too high where those are about 2 μB or less. Plain r²SCAN also gives moments, small or large, to many metals that have no magnetic order."], "caution": "Some of these results are doubtful; see the notes after them.", "values": {"magnetic_order": "antiferromagnetic", "kind_of_order_is_decided_in_this_method": true, "net_moment_μB_per_formula_unit": 0.0, "site_moments_μB": {"Cr": [3.17, -3.17]}, "list_of_orders": [{"order": "the ground state's order (spins opposed in all of the Cr–Cr pairs at 4.24 Å, all at 6.01 Å and half at 6.68 Å)", "energy_meV_per_magnetic_atom": -22}, {"order": "spins opposed in none of the Cr–Cr pairs at 4.24 Å, none at 6.01 Å and all at 6.68 Å", "energy_meV_per_magnetic_atom": -11.5}, {"order": "spins opposed in all of the Cr–Cr pairs at 4.24 Å, none at 6.01 Å and half at 6.68 Å", "energy_meV_per_magnetic_atom": -7.4}, {"order": "spins opposed in none of the Cr–Cr pairs at 4.24 Å, all at 6.01 Å and none at 6.68 Å", "energy_meV_per_magnetic_atom": -0.5}, {"order": "parallel spins", "energy_meV_per_magnetic_atom": 0}]}, "structure": {"cell": {"a": 4.237, "b": 12.677, "c": 6.008}, "sites": [["Cr", "2a", 0, 0, 0], ["Pd", "4l", 0, 0.5, 0.2533], ["Pd", "8n", 0, 0.1672, 0.2514], ["Cu", "2d", 0, 0, 0.5], ["Cu", "4i", 0, 0.3331, 0], ["Cu", "4j", 0, 0.3338, 0.5]], "relaxed_in": "r²SCAN", "starting_structure": "a calculated one from the Alexandria database"}, "ground_state": {"method": "r²SCAN", "program": "dft", "energy_above_hull_meV_per_atom": 0}, "notes_on_the_results": {"notes": ["By their coarse meshes of k-points, the list's energies can be several meV off.", "Spins are opposed in all of the Cr–Cr pairs at 4.24 Å and in all at 6.01 Å. The spins form alternating (111) layers, 3.3 Å apart.", "This is the lowest state found from six collinear starts. The list's distances and energies, per Cr, are from rougher runs with fewer k-points, on the structure relaxed from parallel spins. With the full k-points, and relaxed only where that promised a gain, this state lies 29 meV per Cr below parallel spins. Relaxing this order promised next to no gain, so its structure is the one to which the parallel start relaxed. The list leaves out further states, from +27 up."]}}